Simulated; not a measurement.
{"formula": "Dy2O3", "space_group": "C2/m", "property": "point defect", "of": {"defect": "C on O's site", "site": ["O", "2a", 0, 0, 0]}, "method": {"name": "DD-RSH-CAM supercell at one k-point, with the atoms held where r²SCAN left them after a search in PBEsol, and corrected for its size", "program": "VASP 6.6.1, with our DFT code for the band gap and the permittivities, and pydefect 0.10.1 for the correction", "known_error": "Four deep acceptors' levels were 0.4 to 1.2 eV deeper than measured."}, "notes": ["In our tests on nine oxides of Zn, Cd or main-group metals, DD-RSH-CAM's gap was always wider than the measured one, by 0.7 eV on average. So this gap may be too wide, and levels may lie nearer one edge or both than is given.", "The remaining notes are on the crystal's structure and ground state.", "Dy is calculated as trivalent, with its 4f electrons held in the core, so their moment and levels are left out. Its PAW file is pslibrary's, regenerated with an added f projector that was set by agreement with VASP.", "The gap in r²SCAN is usually too narrow, but the 4f levels that are left out, above all Pr's and Tb's, can really lie inside a wide gap, and make the real one narrower still."], "caution": "Some of these results are doubtful; see the notes after them.", "structure": {"cell": {"a": 13.91, "b": 3.486, "c": 8.596, "beta": 100.07}, "sites": [["Dy", "4i", 0.135, 0, 0.487], ["Dy", "4i", 0.1907, 0, 0.1373], ["Dy", "4i", 0.4669, 0, 0.1869], ["O", "2a", 0, 0, 0], ["O", "4i", 0.0287, 0, 0.6564], ["O", "4i", 0.2941, 0, 0.3764], ["O", "4i", 0.3251, 0, 0.0299], ["O", "4i", 0.3721, 0, 0.7175]], "relaxed_in": "r²SCAN", "starting_structure": "a calculated one from the Open Quantum Materials Database"}, "values": {"host_band_gap_eV": 6.83, "stable_charges": null, "transition_levels": [{"charges": "+4/+3", "above_valence_band_eV": 3.18, "below_conduction_band_eV": 3.65}, {"charges": "+3/0", "above_valence_band_eV": null, "below_conduction_band_eV": null}, {"charges": "0/-1", "above_valence_band_eV": 3.79, "below_conduction_band_eV": 3.04}, {"charges": "-1/-2", "above_valence_band_eV": 4.4, "below_conduction_band_eV": 2.43}]}, "ground_state": {"method": "r²SCAN", "program": "our DFT code", "energy_above_hull_meV_per_atom": 27, "magnetic_order_without_4f_moments": "none"}, "notes_on_the_results": {"notes": ["Charges from +4 to −2 were calculated, in a supercell of 75 atoms whose images lie 10.2 Å apart. There, at one mean-value k-point, away from Γ, VASP relaxed 22 defect structures with PBEsol, and then, with r²SCAN, the best at each charge that the defect held. A relaxation stops, often at its first step in the second functional, once it is predicted to gain under 4 meV more in the first or 8 meV in the second, and that gain is counted. One that runs out of steps may have up to 50 meV left. The size correction (after Kumagai and Oba) uses a static permittivity of 18 to 28 by axis. Of three sites it is on the one that is lowest at a charge of −2, by 1.02 and 1.28 eV in PBEsol. Its other charges were started only there, and on another site its levels may differ. Of the five sites that O has, only three were calculated.", "VASP then ran DD-RSH-CAM on eight of the defect's structures and on the perfect cell, with the atoms held. Those are the states that were stable in r²SCAN or might become so, and the hybrid hasn't tested any other charge. The valence-band top is the perfect cell's highest level, moved by r²SCAN's step from its k-point to the true top, and the gap of 6.8 eV is DD-RSH-CAM's by our DFT code. The 4f electrons of Dy are held in the core, so any band edge, level or trapping that they would bring is left out. DD-RSH-CAM's share of exact exchange falls from 100% at short range to 24% at long range, which is the inverse of the crystal's electronic permittivity, and is half way between at 0.3 Å.", "The study in r²SCAN has these doubts. The closed shell at a charge of +2 came out unstable beside a stable open one, from whose structure it wasn't started. So a lower form or spin of it may have been missed, and its energy and levels aren't settled. The hybrid ran only on its structures, so a level beside a charge of +2 isn't settled here either.", "As the Fermi level rises through the gap, the defect's charge seems to go from +4 to +3, then 0, then −1, then −2. (+4/+3) lies 3.18 eV above the valence-band top and 3.65 eV below the conduction-band bottom. (+3/0) isn't settled, and came out 3.57 eV above the valence-band top and 3.26 eV below the conduction-band bottom. It takes more than one electron at once (negative U), and there the charge +2 lies 0.59 eV higher and +1 lies 1.07 eV higher. (0/−1) lies 3.79 eV above the valence-band top and 3.04 eV below the conduction-band bottom. (−1/−2) lies 4.40 eV above the valence-band top and 2.43 eV below the conduction-band bottom.", "Counting from the valence-band top, the study from r²SCAN's energies, in HSE06's gap of 5.6 eV, has (+4/+3) at 2.20 eV; (+3/0) at 2.43 eV; (0/−1) at 2.90 eV; (−1/−2) at 3.60 eV. That puts (+4/+3) 3.36 eV, (+3/0) 3.13 eV, (0/−1) 2.66 eV and (−1/−2) 1.96 eV below HSE06's conduction-band bottom. Not all of that study's levels are settled.", "At a charge of −2, it has 6 Dy at 2.42 to 2.56 Å, where O had 6 Dy at 2.47 to 2.71 Å. At a charge of −1, with one unpaired electron and 51% of the atoms' spin on one C, it has 6 Dy at 2.45 to 2.64 Å, where O had 6 Dy at 2.47 to 2.71 Å. At a charge of 0, with two unpaired electrons and 60% of the atoms' spin on one C, it has 6 Dy at 2.53 to 2.72 Å and 6 O at 3.04 Å, where O had 6 Dy at 2.47 to 2.71 Å and 6 O at 3.04 Å. At a charge of +3, with one unpaired electron and 49% of the atoms' spin on one C, it has 2 O at 1.41 Å and 3 Dy at 2.33 to 2.52 Å, where O had 6 Dy at 2.47 to 2.71 Å (of which 3 Dy are now 3.84 to 4.29 Å away), and lies 1.8 Å off the site. At a charge of +4, it has 2 O at 1.34 Å and 3 Dy at 2.47 to 2.53 Å, where O had 6 Dy at 2.47 to 2.71 Å (of which 3 Dy are now 4.08 to 4.38 Å away), and lies 2.0 Å off the site.", "At a charge of +4, DD-RSH-CAM leaves a force of 1.6 eV/Å, net of any in the perfect cell, on an atom, so that state might gain up to some tenths of an eV by relaxing.", "No charge more positive than +4 was calculated, though it may reach one, so a level may be missing. Each charge's spin was chosen in PBEsol, at a k-point that splits degenerate levels, so a higher one may be the true one. At a charge of +4 it has moved so far that it is really an interstitial beside a vacancy. Only the nearest neighbours are listed, so longer bonds may be left out.", "The remaining notes are on the crystal's structure and ground state.", "The crystal lies 27 meV per atom above another structure of this formula, one from the Materials Project in space group Ia-3."]}, "run_times": {"this_property": ["Our DFT code, r²SCAN DFPT permittivity and Born charges with their ground state (15 atoms, 60 k-points, 80-point k-mesh for the field's response in a reduced basis, 192-point k-mesh for the sum of the electric susceptibility): 1.7 min on 16 vCPUs (AMD EPYC).", "Our DFT code, RPA@r²SCAN dielectric matrix at one q-point with its ground state (15 atoms, 3 k-points, 856 empty bands, 150 eV screening cutoff): 15 s on 16 vCPUs (AMD EPYC).", "Our DFT code, DD-RSH-CAM single point (15 atoms, 36 k-points): 59 s on 16 vCPUs (AMD EPYC).", "Our DFT code, DD-RSH-CAM's screened stand-in single point with band energies (15 atoms, 36 k-points, bands at 4 k-points): 1.8 min on 16 vCPUs (AMD EPYC).", "Our DFT code, r²SCAN single point (15 atoms, 60 k-points): 9 s on 4 vCPUs (AMD EPYC).", "Our DFT code, HSE06 single point with band energies (15 atoms, 36 k-points, bands at 4 k-points): 94 s on 16 vCPUs (AMD EPYC).", "Our DFT code, r²SCAN single point with band energies (15 atoms, 108 k-points, bands at 4 k-points): 11 s on 4 vCPUs (AMD EPYC).", "Our DFT code, r²SCAN DFPT Γ-point phonons, permittivity and Born charges with their ground state (15 atoms, 60 k-points, 80-point k-mesh for the field's response in a reduced basis, 192-point k-mesh for the sum of the electric susceptibility): 12 min on 16 vCPUs (Intel Xeon).", "pydefect, finite-size charge corrections, 36 runs: 2 to 4 s each on 4 vCPUs, summing to 1.7 min.", "Its runs, timed or not, include those on the perfect crystal, and the semilocal search for the defect's structures."]}}